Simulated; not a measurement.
{"formula": "Fe5B3", "space_group": "I4/mcm", "property": "electric field gradients and quadrupole couplings", "method": {"name": "r²SCAN", "program": "dft", "known_error": "In our tests on 74 crystals, none a known magnet or with a U, 83 quadrupole couplings lay typically 10% from the measured ones, but small ones can be far off, and in four salts with nearly degenerate d orbitals Fe's Mössbauer splittings were mostly 1.6 to 3 times too large."}, "notes": ["The gradients are for atoms at rest. Vzz is the tensor's principal value of largest size. A coupling is the size of eQVzz/h, for the isotope's tabulated quadrupole moment Q (Stone, IAEA, INDC(NDS)-0833, 2021). A site's number counts its element's sites in the structure's order.", "The gradients are those of the magnetic state, whose order, uneven filling of the orbitals or slight distortion can give a site a gradient or an asymmetry that the structure's symmetry forbids. Where it makes a site's atoms differ, the largest is given. An NQR line leaves out the hyperfine field of that order, which would split it.", "The remaining notes are on the crystal's structure and ground state.", "r²SCAN puts the magnetic metals Cr, Fe and Co too low in energy beside many of their compounds, so one that has been made can seem unstable, most of all where that element is among its competing phases.", "r²SCAN can give a metal moments that are too large, or that the real one lacks, and can choose the wrong order."], "caution": "Some of these results are doubtful; see the notes after them.", "structure": {"cell": {"a": 5.377, "c": 9.922}, "sites": [["Fe", "4c", 0, 0, 0], ["Fe", "16l", 0.1705, 0.6705, 0.1466], ["B", "4a", 0, 0, 0.25], ["B", "8h", 0.3819, 0.8819, 0]], "relaxed_in": "r²SCAN", "starting_structure": "a calculated one, made by putting other elements into a structure from the Materials Project or the Crystallography Open Database and relaxing it with the learned potential PET-OMat"}, "values": {"sites": {"Fe1": {"Vzz_1e21_V_per_m2": 3.52, "asymmetry": 0.0}, "Fe2": {"Vzz_1e21_V_per_m2": -2.13, "asymmetry": 0.52}, "B1": {"Vzz_1e21_V_per_m2": 0.35, "asymmetry": 0.0, "Vzz_axis": "along c (towards a neighbouring Fe)", "isotope": "11B", "quadrupole_coupling_size_MHz": 0.343, "highest_NQR_line_MHz": 0.172}, "B2": {"Vzz_1e21_V_per_m2": -0.12, "asymmetry": 0.93, "Vzz_axis": "at right angles to c", "isotope": "11B", "quadrupole_coupling_size_MHz": 0.122, "highest_NQR_line_MHz": 0.069}}}, "ground_state": {"method": "r²SCAN", "program": "dft", "energy_above_hull_meV_per_atom": 12, "magnetic_order": "ferromagnetic"}, "notes_on_the_results": {"notes": ["At B2, a coarser mesh of k-points changes the gradient by 5%.", "By Löwdin's projections, B1's p orbital along the axis of Vzz holds 0.96 electrons, and the two across it 1.00 each on average; B2's p orbital along the axis of Vzz holds 1.00 electrons, and the two across it 0.97 each on average. These counts move charge from anions to cations, so they compare only between sites with like neighbours, and to about 0.03 electron. In our tests an imbalance of under 0.2 electron followed the gradient poorly.", "At Fe1 and Fe2, a coarser mesh of k-points may change the gradient by up to a quarter, or by 0.04 × 10²¹ V/m² where it is small.", "Where the asymmetry is near 1, Vzz's sign and axis say little."]}, "run_times": {"this_property": ["r²SCAN single point with electric field gradients, 2 runs (16 atoms, spin-polarised): 23 s (600 k-points) and 45 s (1,600 k-points) on 16 vCPUs (AMD EPYC).", "r²SCAN single point (16 atoms, 600 k-points, spin-polarised): 27 s on 16 vCPUs (AMD EPYC).", "Together these used 25 vCPU-minutes."]}}